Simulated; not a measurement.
{"material": "amorphous SiO₂/largely crystalline HfO₂ with an oxide layer of 50% Na and 50% Zr", "family": "dipole layers between amorphous silica and largely crystalline hafnia", "design": {"dopant": "Zr", "codopant": "Na", "share": 50}, "added_cations_1e14_per_cm2": {"Na": 3.63, "Zr": 3.63}, "method": "Learned potentials made this structure. NEP89 quenched the two films, and PET-MAD relaxed them, and then, with every mass set to 25 u, melted the middle of the stack at 5000 K, held it at 3200 K for 4.5 ps, cooled it to 1400 K in 9 ps and then to 100 K, and relaxed it. r²SCAN at 500 eV (PAW, Γ point, dipole correction) then relaxed it for up to 12 steps, towards 0.12 eV/Å. Atoms tagged 0 stayed where the potentials put them, and those tagged 2 moved as one body. The undoped stacks' and crystalline oxides' values were calculated beforehand in the DFT code, with the same PAW files. A threshold shift is the vacuum step of a blank, which is the same stack with a layer of HfO₂, less this stack's.", "check_against_measurements": "This method missed its check: for six elements, differences between mean shifts were 0.32 V off, where 0.25 was allowed and predicting no change gives 0.44. That supports a large change's direction, and not its size. The other quantities are unchecked. No measured shift was compared for Na. No measured shift was compared for Zr.", "limits": "There is no silicon channel, gate metal or fixed charge, and the layer was put at the interface by hand. The potentials have no explicit long-range electrostatics. PET-MAD's energies favour large dipoles more than r²SCAN's do, so it probably exaggerates differences between layers. The slab's free faces can set its gap. The melt's height is fixed by an assumed volume for each oxide, which the added thickness mostly repeats.", "note": "This is one small glass. Its step scatters from glass to glass by 0.6 to 1.2 V, depending on the layer, so only the mean of many is a prediction. A state's shares are as the DFT code divides it among the atoms, and another division would give other shares.", "zero_of_the_shifts": "The blank only adds HfO₂ to HfO₂, which should shift nothing, yet its vacuum step lies 0.26 ± 0.05 V from that of the stack with no layer, for an unknown cause. So the zero of these shifts is unsure by about that much, and those from the blank were mostly more negative than the measured ones.", "threshold_shift_of_all_cells_V": {"mean": -0.966, "standard_error": 0.083, "cells": 127, "mean_from_the_stack_with_no_layer": -0.701}, "r2SCAN": {"vacuum_step_hafnia_less_silica_eV": -1.022, "slab_gap_eV": 3.711, "highest_filled_state_shares": {"O": 0.94, "Si": 0.03, "Hf": 0.01, "Zr": 0.01, "Na": 0.01}, "lowest_empty_state_shares": {"O": 0.4, "Si": 0.0, "Hf": 0.6, "Zr": 0.0, "Na": 0.0}, "threshold_shift_V": -0.802, "largest_force_left_eV_per_angstrom": 0.116, "dopants": {"Na": {"effective_coordination_number": 4.28, "oxygen_bond_angstrom": 2.379, "share_of_its_oxygens_on_Si": 0.79, "share_of_its_oxygens_on_Hf": 0.37}, "Zr": {"effective_coordination_number": 5.23, "oxygen_bond_angstrom": 2.097, "share_of_its_oxygens_on_Si": 0.5, "share_of_its_oxygens_on_Hf": 0.5}}, "Si_O_Si_bridges": 40, "oxygens_on_one_Si": 16, "O_O_bonds": 0}, "structure_from_the_learned_potentials": {"cell_angstrom": [10.5, 10.5, 28.0], "elements": "O Si O O O O O O Si Si O O O Si O O O Si O O Si O O O Si Si O Si Si Si Si O O O O O O Si Si O Si O Si O O O O O Si Si O O O Si O O O Si O O Si O Si O O Si Si O O O O O Hf O O O Hf O O O O O O O O O Hf O Hf O O O O O O O Hf O O O O O Hf O Hf O O O Hf O Hf Hf Hf O O O Hf O Hf Hf O O O Hf Hf O Hf O Hf O O Hf O O O Hf O Hf Hf Hf O Hf O O O O O O Zr O Na Zr O Na Zr O O O Na Na O Zr", "tags": "110000110001111101010001101100011000100010010101110001001001010101101000212111222211222212122122111221111212222212121111211221222122111112122111111111111111111111", "positions_angstrom": [[0.693, 5.048, 11.191], [0.644, 1.347, 9.13], [7.84, 9.416, 5.518], [8.157, 5.403, 7.307], [1.144, 0.239, 5.764], [3.814, 4.537, 5.505], [7.173, 8.795, 10.169], [7.208, 0.848, 9.267], [5.002, 1.686, 6.04], [2.759, 5.348, 6.468], [5.724, 2.92, 5.294], [9.091, 3.422, 11.855], [5.043, 10.345, 10.212], [5.086, 1.256, 11.234], [8.635, 7.002, 11.649], [7.416, 8.88, 12.913], [7.448, 3.324, 8.815], [10.071, 3.952, 10.75], [1.737, 1.59, 7.887], [3.506, 1.49, 11.651], [8.158, 5.497, 5.679], [0.932, 2.723, 5.566], [3.029, 6.828, 5.886], [9.303, 4.951, 9.658], [2.078, 8.437, 12.603], [9.995, 9.21, 8.57], [10.039, 8.455, 9.952], [0.985, 3.043, 13.991], [6.322, 9.556, 6.084], [4.019, 7.942, 6.502], [8.679, 4.283, 8.357], [5.175, 5.501, 9.876], [2.002, 7.908, 11.081], [1.177, 5.092, 6.366], [6.14, 9.698, 7.702], [0.122, 8.522, 5.522], [1.2, 2.081, 12.617], [4.744, 5.787, 8.364], [5.435, 4.437, 5.749], [9.903, 0.354, 8.62], [7.32, 7.934, 11.589], [5.652, 0.36, 5.423], [0.051, 3.935, 6.144], [9.571, 9.473, 14.437], [9.838, 3.474, 7.539], [5.308, 2.454, 10.117], [8.956, 8.503, 7.558], [1.467, 0.563, 10.327], [2.006, 0.922, 11.852], [6.342, 2.182, 8.906], [4.578, 7.365, 7.938], [5.369, 8.294, 5.67], [9.338, 4.465, 5.19], [8.159, 8.686, 14.348], [8.583, 6.984, 5.279], [2.973, 9.179, 6.411], [0.236, 2.727, 9.867], [1.333, 9.26, 6.368], [5.412, 1.902, 7.585], [1.808, 2.277, 15.222], [9.041, 8.372, 5.936], [6.06, 1.301, 12.46], [1.845, 1.586, 6.267], [6.544, 4.42, 12.105], [5.596, 4.886, 7.311], [5.506, 5.503, 11.552], [6.4, 9.945, 9.332], [3.397, 1.702, 5.857], [0.671, 7.671, 13.137], [3.217, 5.222, 8.05], [0.969, 8.95, 7.925], [6.674, 5.241, 5.05], [6.381, 7.737, 22.524], [9.919, 3.073, 14.326], [10.338, 5.998, 22.897], [9.185, 6.047, 19.341], [7.717, 9.45, 17.423], [9.51, 2.554, 19.162], [2.279, 9.495, 22.944], [5.084, 9.486, 22.893], [2.598, 4.239, 21.12], [10.378, 4.25, 20.934], [3.9, 9.554, 19.284], [9.174, 4.493, 17.074], [2.28, 5.989, 22.938], [7.854, 0.74, 21.133], [6.38, 0.738, 22.52], [7.526, 9.491, 22.95], [10.346, 4.454, 18.682], [10.385, 0.742, 20.937], [6.694, 7.331, 17.526], [10.33, 2.502, 22.888], [2.604, 0.74, 21.129], [1.377, 9.295, 16.027], [5.135, 7.732, 20.935], [7.856, 7.744, 21.139], [2.542, 9.662, 17.585], [1.822, 4.385, 13.689], [6.502, 2.407, 18.907], [5.127, 4.236, 20.927], [2.274, 2.494, 22.939], [1.504, 3.965, 17.676], [5.256, 0.746, 18.746], [1.076, 9.344, 18.914], [3.077, 5.93, 14.021], [10.386, 7.756, 20.944], [1.557, 6.387, 15.652], [7.85, 4.246, 21.127], [3.718, 5.989, 21.411], [7.521, 2.491, 22.939], [8.968, 5.994, 21.423], [1.13, 4.243, 22.517], [2.818, 5.804, 17.184], [5.133, 0.733, 20.932], [9.039, 9.469, 19.275], [5.083, 5.982, 22.889], [5.115, 7.808, 18.737], [6.557, 0.693, 17.147], [10.347, 7.711, 18.868], [7.798, 5.841, 16.404], [5.079, 2.49, 22.886], [8.661, 7.181, 14.819], [4.257, 5.906, 19.11], [1.136, 7.744, 22.527], [1.131, 0.743, 22.522], [7.451, 4.961, 14.722], [3.72, 9.49, 21.416], [7.526, 5.987, 22.948], [8.964, 2.495, 21.414], [3.526, 7.823, 17.45], [10.336, 9.502, 22.908], [3.714, 2.49, 21.409], [3.931, 2.406, 19.268], [3.957, 3.955, 17.21], [6.349, 9.462, 18.917], [2.647, 2.428, 17.008], [6.654, 4.419, 17.389], [6.376, 4.239, 22.515], [10.282, 0.622, 18.834], [8.972, 9.495, 21.428], [2.605, 7.742, 21.132], [5.219, 4.009, 18.765], [1.176, 6.294, 18.491], [9.063, 0.669, 17.233], [3.21, 7.881, 13.565], [1.425, 1.094, 17.871], [3.869, 0.695, 17.145], [1.996, 10.056, 12.7], [7.829, 3.5, 13.484], [7.385, 2.329, 15.181], [2.955, 9.191, 9.523], [7.708, 2.445, 17.094], [7.162, 9.237, 15.493], [6.033, 0.509, 14.56], [0.186, 7.9, 15.28], [9.44, 7.96, 17.083], [4.099, 5.82, 15.602], [5.992, 7.047, 11.726], [2.708, 3.886, 11.395], [10.414, 0.79, 15.306], [4.097, 5.351, 12.341], [0.054, 6.998, 11.219]]}, "structure_after_r2SCAN": {"cell_angstrom": [10.5, 10.5, 28.0], "elements": "O Si O O O O O O Si Si O O O Si O O O Si O O Si O O O Si Si O Si Si Si Si O O O O O O Si Si O Si O Si O O O O O Si Si O O O Si O O O Si O O Si O Si O O Si Si O O O O O Hf O O O Hf O O O O O O O O O Hf O Hf O O O O O O O Hf O O O O O Hf O Hf O O O Hf O Hf Hf Hf O O O Hf O Hf Hf O O O Hf Hf O Hf O Hf O O Hf O O O Hf O Hf Hf Hf O Hf O O O O O O Zr O Na Zr O Na Zr O O O Na Na O Zr", "tags": "110000110001111101010001101100011000100010010101110001001001010101101000212111222211222212122122111221111212222212121111211221222122111112122111111111111111111111", "positions_angstrom": [[0.652, 4.926, 11.243], [0.668, 1.31, 9.116], [7.84, 9.416, 5.518], [8.157, 5.403, 7.307], [1.144, 0.239, 5.764], [3.814, 4.537, 5.505], [7.11, 8.652, 10.005], [7.21, 0.834, 9.271], [5.002, 1.686, 6.04], [2.759, 5.348, 6.468], [5.724, 2.92, 5.294], [8.961, 3.261, 11.697], [5.12, 10.317, 10.294], [5.136, 1.249, 11.258], [8.558, 6.906, 11.495], [7.281, 8.869, 12.666], [7.448, 3.324, 8.815], [10.045, 3.854, 10.738], [1.737, 1.59, 7.887], [3.572, 1.332, 11.757], [8.158, 5.497, 5.679], [0.932, 2.723, 5.566], [3.029, 6.828, 5.886], [9.352, 4.939, 9.643], [2.013, 8.286, 12.443], [9.995, 9.21, 8.57], [9.991, 8.477, 9.955], [0.867, 2.834, 13.865], [6.322, 9.556, 6.084], [4.019, 7.942, 6.502], [8.679, 4.283, 8.357], [5.175, 5.434, 9.834], [1.943, 7.77, 10.916], [1.177, 5.092, 6.366], [6.14, 9.698, 7.702], [0.122, 8.522, 5.522], [1.159, 1.951, 12.451], [4.744, 5.787, 8.364], [5.435, 4.437, 5.749], [9.903, 0.354, 8.62], [7.234, 7.822, 11.434], [5.652, 0.36, 5.423], [0.051, 3.935, 6.144], [9.395, 9.271, 14.202], [9.838, 3.474, 7.539], [5.271, 2.408, 10.095], [8.956, 8.503, 7.558], [1.579, 0.512, 10.231], [2.037, 0.794, 11.791], [6.343, 2.174, 8.904], [4.578, 7.365, 7.938], [5.369, 8.294, 5.67], [9.338, 4.465, 5.19], [7.96, 8.539, 14.106], [8.583, 6.984, 5.279], [2.973, 9.179, 6.411], [0.264, 2.685, 9.836], [1.333, 9.26, 6.368], [5.412, 1.902, 7.585], [1.656, 1.99, 15.05], [9.041, 8.372, 5.936], [6.175, 1.46, 12.444], [1.845, 1.586, 6.267], [6.459, 4.292, 11.967], [5.596, 4.886, 7.311], [5.431, 5.401, 11.496], [6.408, 9.923, 9.318], [3.397, 1.702, 5.857], [0.607, 7.503, 12.96], [3.217, 5.222, 8.05], [0.969, 8.95, 7.925], [6.674, 5.241, 5.05], [6.07, 7.472, 22.217], [9.792, 2.823, 14.128], [10.026, 5.733, 22.591], [8.896, 5.775, 19.04], [7.447, 9.186, 17.191], [9.199, 2.292, 18.809], [1.968, 9.229, 22.638], [4.773, 9.221, 22.587], [2.286, 3.974, 20.814], [10.067, 3.985, 20.627], [3.614, 9.314, 19.0], [9.003, 4.26, 16.781], [1.968, 5.724, 22.632], [7.542, 0.475, 20.826], [6.068, 0.472, 22.214], [7.214, 9.226, 22.644], [10.119, 4.209, 18.395], [10.073, 0.476, 20.63], [6.427, 7.13, 17.245], [10.018, 2.236, 22.581], [2.292, 0.474, 20.823], [1.108, 9.073, 15.763], [4.823, 7.466, 20.629], [7.545, 7.479, 20.833], [2.288, 9.422, 17.297], [1.724, 4.172, 13.627], [6.224, 2.162, 18.685], [4.816, 3.971, 20.621], [1.962, 2.228, 22.633], [1.317, 3.727, 17.44], [4.996, 0.486, 18.47], [0.794, 9.06, 18.596], [2.909, 5.784, 13.857], [10.075, 7.49, 20.638], [1.357, 6.197, 15.426], [7.539, 3.98, 20.821], [3.406, 5.723, 21.104], [7.209, 2.226, 22.632], [8.657, 5.729, 21.117], [0.819, 3.978, 22.211], [2.583, 5.544, 16.951], [4.822, 0.468, 20.626], [8.762, 9.184, 18.976], [4.771, 5.717, 22.583], [4.836, 7.565, 18.446], [6.359, 0.449, 16.952], [10.076, 7.428, 18.58], [7.593, 5.618, 16.161], [4.767, 2.224, 22.58], [8.413, 6.999, 14.494], [3.975, 5.651, 18.816], [0.824, 7.479, 22.221], [0.819, 0.478, 22.215], [7.254, 4.694, 14.528], [3.408, 9.225, 21.109], [7.214, 5.722, 22.642], [8.652, 2.229, 21.107], [3.244, 7.586, 17.196], [10.024, 9.237, 22.602], [3.403, 2.225, 21.103], [3.634, 2.153, 18.941], [3.785, 3.704, 16.899], [6.065, 9.205, 18.677], [2.48, 2.174, 16.84], [6.5, 4.222, 17.232], [6.064, 3.973, 22.209], [10.045, 0.335, 18.537], [8.661, 9.229, 21.121], [2.293, 7.477, 20.826], [4.992, 3.778, 18.477], [0.914, 6.022, 18.251], [8.861, 0.36, 16.951], [3.149, 7.736, 13.394], [1.225, 0.848, 17.682], [3.662, 0.411, 16.837], [1.917, 9.9, 12.57], [7.631, 3.192, 13.292], [7.268, 2.119, 15.078], [2.975, 9.134, 9.474], [7.556, 2.211, 16.978], [6.948, 9.059, 15.241], [5.825, 0.422, 14.541], [-0.061, 7.661, 15.03], [9.159, 7.602, 16.797], [3.924, 5.655, 15.423], [5.92, 6.94, 11.681], [2.632, 3.725, 11.31], [10.195, 0.59, 15.05], [3.997, 5.209, 12.218], [-0.028, 6.868, 11.064]]}, "run_times": ["melt and quench of 2 cells with the learned potential PET-MAD, 64 runs (162 atoms): 2,088 to 6,656 s each on 4 vCPUs (AMD EPYC, Intel Xeon).", "r²SCAN relaxation, 127 runs (162 atoms): 109 to 982 s each on 16 vCPUs (AMD EPYC, Intel Xeon).", "HSE06 single point, 4 runs (162 atoms): 477 to 1,001 s each on 16 vCPUs (AMD EPYC, Intel Xeon)."]}